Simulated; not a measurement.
{"formula": "La4FeO8", "space_group": "Cmmm", "property": "electric field gradients and quadrupole couplings", "method": {"name": "r²SCAN+U (U = 2.5 eV on Fe)", "program": "dft", "known_error": "In our tests on 74 crystals, none a known magnet or with a U, 83 quadrupole couplings lay typically 10% from the measured ones, but small ones can be far off, and in four salts with nearly degenerate d orbitals Fe's Mössbauer splittings were mostly 1.6 to 3 times too large."}, "notes": ["The gradients are for atoms at rest. Vzz is the tensor's principal value of largest size. A coupling is the size of eQVzz/h, for the isotope's tabulated quadrupole moment Q (Stone, IAEA, INDC(NDS)-0833, 2021). A site's number counts its element's sites in the structure's order.", "The gradients are those of the magnetic state, whose order, uneven filling of the orbitals or slight distortion can give a site a gradient or an asymmetry that the structure's symmetry forbids. Where it makes a site's atoms differ, the largest is given. An NQR line leaves out the hyperfine field of that order, which would split it.", "The remaining notes are on the crystal's structure and ground state.", "In our tests on oxides, the gap in r²SCAN with a U missed measured ones by 0.5 eV on average, and was about as often too wide as too narrow.", "r²SCAN+U can choose the wrong magnetic order, or give one to a crystal that really has none."], "caution": "Some of these results are doubtful; see the notes after them.", "values": {"sites": {"La1": {"Vzz_1e21_V_per_m2": -11.4, "asymmetry": 0.09, "Vzz_axis": "along b (towards a neighbouring O)", "isotope": "139La", "quadrupole_coupling_size_MHz": 56.9, "highest_NQR_line_MHz": 12.2}, "La2": {"Vzz_1e21_V_per_m2": -18.2, "asymmetry": 0.14, "Vzz_axis": "along b (towards a neighbouring O)", "isotope": "139La", "quadrupole_coupling_size_MHz": 90.9, "highest_NQR_line_MHz": 19.4}, "Fe": {"Vzz_1e21_V_per_m2": 10.7, "asymmetry": 0.05}, "O1": {"Vzz_1e21_V_per_m2": 0.94, "asymmetry": 0.78, "isotope": "17O", "quadrupole_coupling_size_MHz": 0.582, "highest_NQR_line_MHz": 0.16}, "O2": {"Vzz_1e21_V_per_m2": -4.23, "asymmetry": 0.28, "isotope": "17O", "quadrupole_coupling_size_MHz": 2.62, "highest_NQR_line_MHz": 0.774}, "O3": {"Vzz_1e21_V_per_m2": -4.11, "asymmetry": 0.98, "isotope": "17O", "quadrupole_coupling_size_MHz": 2.54, "highest_NQR_line_MHz": 0.675}}}, "structure": {"cell": {"a": 5.289, "b": 12.988, "c": 5.312}, "sites": [["La", "4i", 0, 0.3638, 0], ["La", "4j", 0, 0.1373, 0.5], ["Fe", "2a", 0, 0, 0], ["O", "4i", 0, 0.1744, 0], ["O", "4j", 0, 0.3135, 0.5], ["O", "8o", 0.2431, 0, 0.2383]], "relaxed_in": "r²SCAN+U (U = 2.5 eV on Fe)", "starting_structure": "a calculated one from the Alexandria database"}, "ground_state": {"method": "r²SCAN+U", "program": "dft", "energy_above_hull_meV_per_atom": 82, "magnetic_order": "antiferromagnetic"}, "notes_on_the_results": {"notes": ["Where the asymmetry is near 1, Vzz's sign and axis say little.", "The remaining notes are on the crystal's structure and ground state.", "The electrons with a U may settle in several states, and this is the lowest that a search found in this cell."]}, "run_times": {"this_property": ["r²SCAN+U single point with electric field gradients (26 atoms, 150 k-points, spin-polarised): 34 s on 16 vCPUs (AMD EPYC)."]}}